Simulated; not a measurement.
{"formula": "Y2RhPd", "space_group": "Pmc2_1", "property": "electric field gradients and quadrupole couplings", "method": {"name": "r²SCAN", "program": "our DFT code", "known_error": "In our tests on 74 crystals, 83 quadrupole couplings of various elements lay typically 10% from the measured ones, and within 25% four times in five, though small ones can be far off."}, "notes": ["The gradients are for atoms at rest. Vzz is the tensor's principal value of largest size. A coupling is the size of eQVzz/h, for the isotope's tabulated quadrupole moment Q (Stone, IAEA, INDC(NDS)-0833, 2021). A site's number counts its element's sites in the structure's order.", "The gradient at Pd is what is left of large parts that cancel. In our repeats of gradients over 0.3 × 10²¹ V/m² that passed our other checks, our DFT code's and VASP's sizes differed by over a quarter at 3 of 36 sites of Pd and 12 of 55 of Pt."], "caution": "Some of these results are doubtful; see the notes after them.", "values": {"sites": {"Y1": {"Vzz_1e21_V_per_m2": -4.03, "asymmetry": 0.9}, "Y2": {"Vzz_1e21_V_per_m2": 3.53, "asymmetry": 0.27}, "Rh": {"Vzz_1e21_V_per_m2": -1.52, "asymmetry": 0.81}, "Pd": {"Vzz_1e21_V_per_m2": 5.52, "asymmetry": 0.56, "Vzz_axis": "at 88° to its shortest bond (to Rh)", "isotope": "105Pd", "quadrupole_coupling_size_MHz": 88.2, "highest_NQR_line_MHz": 25.1}}}, "structure": {"cell": {"a": 4.401, "b": 5.593, "c": 7.033}, "sites": [["Y", "2a", 0, 0.1141, 0], ["Y", "2b", 0.5, 0.3942, 0.3616], ["Rh", "2a", 0, 0.4124, 0.6355], ["Pd", "2b", 0.5, 0.1012, 0.7192]], "relaxed_in": "r²SCAN", "starting_structure": "a calculated one from the Open Quantum Materials Database"}, "ground_state": {"method": "r²SCAN", "program": "our DFT code", "energy_above_hull_meV_per_atom": 20, "magnetic_order": "none"}, "notes_on_the_results": {"notes": ["By Löwdin's projections, Pd's d orbitals hold 9.35 electrons, and dxy + dx²−y² − (dxz + dyz)/2 − dz² is −0.02, with z along the axis of Vzz. These counts move charge from anions to cations, so they compare only between sites with like neighbours, and to about 0.03 electron. A positive imbalance makes Vzz more positive, but uneven p orbitals, which aren't counted, often outweigh it.", "At Y1, Y2 and Rh, a coarser mesh of k-points may change the gradient by up to a quarter, or by 0.04 × 10²¹ V/m² where it is small.", "Where the asymmetry is near 1, Vzz's sign and axis say little.", "The remaining notes are on the crystal's structure and ground state.", "Another structure of this formula, one from Alexandria in space group P4/mmm, lies 6 meV per atom below the crystal."]}, "run_times": {"this_property": ["Our DFT code, r²SCAN single point with electric field gradients, 2 runs (8 atoms): 23 s (1,078 k-points) and 52 s (2,288 k-points) on 16 vCPUs (Intel Xeon).", "Our DFT code, r²SCAN single point (8 atoms, 480 k-points): 83 s on 4 vCPUs (Intel Xeon).", "Together these used 26 vCPU-minutes."]}}